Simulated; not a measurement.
{"formula": "CuSeO3", "space_group": "P-1", "property": "electric field gradients and quadrupole couplings", "method": {"name": "r²SCAN+U (U = 3 eV on Cu)", "program": "dft", "known_error": "In our tests on 74 crystals, none a known magnet or with a U, 83 quadrupole couplings lay typically 10% from the measured ones, but small ones can be far off, and in four salts with nearly degenerate d orbitals Fe's Mössbauer splittings were mostly 1.6 to 3 times too large."}, "notes": ["The gradients are for atoms at rest. Vzz is the tensor's principal value of largest size. A coupling is the size of eQVzz/h, for the isotope's tabulated quadrupole moment Q (Stone, IAEA, INDC(NDS)-0833, 2021). A site's number counts its element's sites in the structure's order.", "The gradients are those of the magnetic state, whose order, uneven filling of the orbitals or slight distortion can give a site a gradient or an asymmetry that the structure's symmetry forbids. Where it makes a site's atoms differ, the largest is given. An NQR line leaves out the hyperfine field of that order, which would split it.", "The remaining notes are on the crystal's structure and ground state.", "In our tests on ten oxides and oxychlorides of divalent Cu, the gap in r²SCAN with a U missed measured ones by 0.4 eV on average, and was from 1.0 too narrow to 0.4 too wide.", "r²SCAN+U can choose the wrong magnetic order, or give one to a crystal that really has none."], "caution": "Some of these results are doubtful; see the notes after them.", "structure": {"cell": {"a": 4.727, "b": 8.826, "c": 10.677, "alpha": 65.92, "beta": 88.41, "gamma": 88.73}, "sites": [["Cu", "1a", 0, 0, 0], ["Cu", "1b", 0, 0, 0.5], ["Cu", "2i", 0.033, 0.6463, 0.3379], ["Cu", "2i", 0.4729, 0.9877, 0.2559], ["Se", "2i", 0.0238, 0.7569, 0.8331], ["Se", "2i", 0.421, 0.302, 0.8762], ["Se", "2i", 0.4532, 0.2715, 0.4756], ["O", "2i", 0.0639, 0.1923, 0.3318], ["O", "2i", 0.1221, 0.0708, 0.1457], ["O", "2i", 0.2046, 0.3996, 0.4933], ["O", "2i", 0.2265, 0.7039, 0.1585], ["O", "2i", 0.2847, 0.4381, 0.7263], ["O", "2i", 0.2982, 0.0795, 0.5744], ["O", "2i", 0.314, 0.7743, 0.3873], ["O", "2i", 0.3116, 0.1148, 0.8767], ["O", "2i", 0.3715, 0.7941, 0.8324]], "relaxed_in": "r²SCAN+U (U = 3 eV on Cu)", "starting_structure": "a measured one from the Crystallography Open Database"}, "values": {"sites": {"Cu1": {"Vzz_1e21_V_per_m2": -14.0, "asymmetry": 0.08, "Vzz_axis": "at 90° to its shortest bond (to O)", "isotope": "63Cu", "quadrupole_coupling_size_MHz": 74.6, "highest_NQR_line_MHz": 37.3}, "Cu2": {"Vzz_1e21_V_per_m2": -10.4, "asymmetry": 0.07, "Vzz_axis": "at 90° to its shortest bond (to O)", "isotope": "63Cu", "quadrupole_coupling_size_MHz": 55.1, "highest_NQR_line_MHz": 27.6}, "Cu3": {"Vzz_1e21_V_per_m2": -16.4, "asymmetry": 0.04, "Vzz_axis": "at 87° to its shortest bond (to O)", "isotope": "63Cu", "quadrupole_coupling_size_MHz": 87.4, "highest_NQR_line_MHz": 43.7}, "Cu4": {"Vzz_1e21_V_per_m2": -19.2, "asymmetry": 0.72, "Vzz_axis": "at 84° to its shortest bond (to O)", "isotope": "63Cu", "quadrupole_coupling_size_MHz": 102, "highest_NQR_line_MHz": 55.2}, "Se1": {"Vzz_1e21_V_per_m2": -36.6, "asymmetry": 0.09}, "Se2": {"Vzz_1e21_V_per_m2": -35.8, "asymmetry": 0.12}, "Se3": {"Vzz_1e21_V_per_m2": -36.6, "asymmetry": 0.17}, "O1": {"Vzz_1e21_V_per_m2": 14.4, "asymmetry": 0.2, "isotope": "17O", "quadrupole_coupling_size_MHz": 8.88, "highest_NQR_line_MHz": 2.64}, "O2": {"Vzz_1e21_V_per_m2": 13.3, "asymmetry": 0.93, "isotope": "17O", "quadrupole_coupling_size_MHz": 8.25, "highest_NQR_line_MHz": 2.21}, "O3": {"Vzz_1e21_V_per_m2": 13.7, "asymmetry": 0.31, "isotope": "17O", "quadrupole_coupling_size_MHz": 8.48, "highest_NQR_line_MHz": 2.5}, "O4": {"Vzz_1e21_V_per_m2": 13.9, "asymmetry": 0.33, "isotope": "17O", "quadrupole_coupling_size_MHz": 8.6, "highest_NQR_line_MHz": 2.53}, "O5": {"Vzz_1e21_V_per_m2": 13.8, "asymmetry": 0.63, "isotope": "17O", "quadrupole_coupling_size_MHz": 8.55, "highest_NQR_line_MHz": 2.41}, "O6": {"Vzz_1e21_V_per_m2": 12.5, "asymmetry": 0.92, "isotope": "17O", "quadrupole_coupling_size_MHz": 7.76, "highest_NQR_line_MHz": 2.08}, "O7": {"Vzz_1e21_V_per_m2": 13.1, "asymmetry": 0.78, "isotope": "17O", "quadrupole_coupling_size_MHz": 8.13, "highest_NQR_line_MHz": 2.23}, "O8": {"Vzz_1e21_V_per_m2": 13.1, "asymmetry": 0.71, "isotope": "17O", "quadrupole_coupling_size_MHz": 8.09, "highest_NQR_line_MHz": 2.25}, "O9": {"Vzz_1e21_V_per_m2": 13.8, "asymmetry": 0.32, "isotope": "17O", "quadrupole_coupling_size_MHz": 8.53, "highest_NQR_line_MHz": 2.51}}}, "ground_state": {"method": "r²SCAN+U", "program": "dft", "energy_above_hull_meV_per_atom": 0, "magnetic_order": "antiferromagnetic"}, "notes_on_the_results": {"notes": ["By Löwdin's projections, Cu1's d orbitals hold 9.25 electrons, and dxy + dx²−y² − (dxz + dyz)/2 − dz² is −0.66, with z along the axis of Vzz; Cu3's d orbitals hold 9.25 electrons, and dxy + dx²−y² − (dxz + dyz)/2 − dz² is −0.67, with z along the axis of Vzz; Cu4's d orbitals hold 9.24 electrons, and dxy + dx²−y² − (dxz + dyz)/2 − dz² is −0.65, with z along the axis of Vzz. These counts move charge from anions to cations, so they compare only between sites with like neighbours, and to about 0.03 electron. A positive imbalance makes Vzz more positive, but uneven p orbitals, which aren't counted, often outweigh it.", "Where the asymmetry is near 1, Vzz's sign and axis say little.", "The remaining notes are on the crystal's structure and ground state.", "The electrons with a U may settle in several states, and this is the lowest that a search found in this cell."]}, "run_times": {"this_property": ["r²SCAN+U single point with electric field gradients (60 atoms, 48 k-points, spin-polarised): 2.0 min on 16 vCPUs (AMD EPYC).", "r²SCAN+U single point (60 atoms, 48 k-points, spin-polarised): 5.8 min on 16 vCPUs (AMD EPYC).", "Together these used 2.1 vCPU-hours."]}}